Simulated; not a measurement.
{"formula": "Rb2NaIrH6", "space_group": "Fm-3m", "property": "band gap", "method": {"name": "HSE06, without phonons or spin–orbit coupling, but for the values that name the coupling", "program": "dft", "known_error": "In our tests on nine compounds of Pd, Pt or Ir without moments, none an oxide, fluoride or chloride, HSE06 missed the measured gap by 0.3 eV on average, either way."}, "notes": ["If this gap lies between the filled and the empty d levels of Ir, excitations within that shell can absorb light far below it.", "The change that spin–orbit coupling makes to the gap is from HSE06 made self-consistent with it."], "values": {"band_gap_eV": 3.56, "gap_type": "indirect", "valence_top_at": "Γ", "conduction_bottom_at": "X", "least_direct_gap_eV": 3.61, "least_direct_gap_at": "X", "band_gap_with_spin_orbit_eV": 3.17, "least_direct_gap_with_spin_orbit_eV": 3.26}, "structure": {"cell": {"a": 8.301}, "sites": [["Rb", "8c", 0.25, 0.25, 0.25], ["Na", "4a", 0, 0, 0], ["Ir", "4b", 0.5, 0.5, 0.5], ["H", "24e", 0.2964, 0, 0]], "relaxed_in": "r²SCAN", "starting_structure": "a calculated one from the Alexandria database"}, "ground_state": {"method": "r²SCAN", "program": "dft", "energy_above_hull_meV_per_atom": 26, "band_gap_eV": 2.63, "band_gap_with_spin_orbit_eV": 2.27, "magnetic_order": "none"}, "run_times": {"this_property": ["HSE06 single point (10 atoms, 4×4×4 k-mesh): 7 s on 16 vCPUs (Intel Xeon).", "HSE06 single point with band energies (10 atoms, 3×3×3 k-mesh, bands at 1 k-point): 7 s on 16 vCPUs (Intel Xeon).", "HSE06+SOC single point with band energies (10 atoms, 3×3×3 k-mesh, bands at 1 k-point): 18 s on 16 vCPUs (Intel Xeon).", "Together these used 8.5 vCPU-minutes."]}}